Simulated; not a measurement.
{"formula": "Sr3Ga2P4", "space_group": "C2/c", "property": "orbital make-up of the electronic states", "method": {"name": "r²SCAN, with Löwdin's projections of the states", "program": "our DFT code", "known_error": "In our tests on 61 crystals, our DFT code and VASP agreed within 0.05 eV on a centre and 1 point on a share nine times in ten, but another choice of orbitals often changes a share by 10 to 60% of itself, and typically moves a centre by 0.1 eV, or by 0.3 for an early metal's d and 0.7 for a metal's p."}, "notes": ["Our DFT code projects the states on free atoms' orbitals, made orthogonal by Löwdin's method, and our own script averages over energy, so counts and shares are approximate.", "A shell's centre is the mean energy of the middle 80% of its filled states, over all its element's atoms, and its marks are the means around their 10% and 90% points. Its count includes its share of the bonds, so a formally empty shell has one too.", "Energies are from the valence-band top, and states are counted down to −17 eV. A shell may have gaps between its marks, so its centre is a mean and needn't be a level. Weight in a distant band can pull a mark far out, and the centre too.", "The shares of the highest filled and the lowest empty state are means over any states that are degenerate with them. Those within 0.3 eV can differ, since a flatter band nearby can outweigh that state.", "The rest of the states lies in shells that aren't named, such as most elements' outer s, or in no orbital, as between the atoms. Most metals' empty p shells aren't projected on, so their neighbours' counts and shares take in part of that weight.", "The empty d shell of Sr is projected on for the shares, and not for the counts.", "The d shell of Sr is wide enough to take in part of the neighbours' states, so its weight in the filled states can be too high.", "The remaining notes are on the crystal's structure and ground state.", "The gap in r²SCAN is typically 20 to 30% too narrow, by our tests."], "caution": "The crystal's structure or ground state is in some doubt; see the notes after the results.", "values": {"filled_shells": {"Ga 4s": {"electrons_per_atom": 1.0, "centre_eV": -7.37, "lower_mark_eV": -11.3, "upper_mark_eV": -4.3}, "Ga 4p": {"electrons_per_atom": 2.0, "centre_eV": null, "lower_mark_eV": null, "upper_mark_eV": -1.7}, "P 3p": {"electrons_per_atom": 4.4, "centre_eV": -2.04, "lower_mark_eV": -4.7, "upper_mark_eV": -0.8}}, "shares_within_0.3_eV_of_the_valence_band_top_percent": {"P 3p": 89, "Sr 4d": 5, "Ga 4p": 2, "the rest": 3}, "shares_within_0.3_eV_of_the_conduction_band_bottom_percent": {"Sr 4d": 45, "Ga 4s": 19, "P 3p": 15, "Ga 4p": 8, "the rest": 13}, "shares_of_the_highest_filled_state_percent": {"P 3p": 94, "Sr 4d": 2, "Ga 4p": 2, "the rest": 2}, "shares_of_the_lowest_empty_state_percent": {"Sr 4d": 43, "Ga 4s": 20, "P 3p": 11, "Ga 4p": 6, "the rest": 21}}, "structure": {"cell": {"a": 13.201, "b": 10.217, "c": 6.663, "beta": 90.45}, "sites": [["Sr", "4e", 0, 0.1003, 0.25], ["Sr", "8f", 0.1235, 0.3712, 0.5398], ["Ga", "8f", 0.2037, 0.1205, 0.9173], ["P", "8f", 0.1195, 0.3231, 0.0227], ["P", "8f", 0.1581, 0.0817, 0.5758]], "relaxed_in": "r²SCAN", "starting_structure": "a calculated one from the Materials Project"}, "ground_state": {"method": "r²SCAN", "program": "our DFT code", "energy_above_hull_meV_per_atom": 0, "magnetic_order": "none"}, "notes_on_the_results": {"notes": ["Part of Ga 4p lies far down, among the s bands, which pull its lower mark down to −10.0 eV, and can pull its centre too, which comes out at −4.94 eV, so neither is given as a value.", "The remaining notes are on the crystal's structure and ground state.", "Learned potentials relaxed some other structures of this formula and put them higher, and DFT didn't calculate them, so one may still be lower."]}, "run_times": {"this_property": ["Our DFT code, r²SCAN single point with density of states, 2 runs (18 atoms, 36 k-points, 441-point k-mesh for the density of states): 30 to 57 s each on 16 vCPUs (AMD EPYC).", "Of these, the runs added for the analysis of the shells used 15 vCPU-minutes.", "Of these, the runs added for the analysis of the band edges used 8.0 vCPU-minutes."]}}